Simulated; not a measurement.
{"formula": "Sc3PS2", "space_group": "P-3m1", "property": "band gap", "method": {"name": "HSE06, without phonons or spin–orbit coupling", "program": "dft", "known_error": "In our tests HSE06 closed several narrow gaps, of up to 0.3 eV, and an optical one of 0.75 eV. A zero can also be false where the real crystal has a lower symmetry."}, "notes": ["The calculation keeps the crystal's symmetry, so it could miss a gap that needs orbitals or charges to order, or atoms to pair."], "caution": "The crystal's structure or ground state is in some doubt; see the notes after the results.", "values": {"band_gap_eV": 0.0}, "structure": {"cell": {"a": 3.711, "c": 9.098}, "sites": [["Sc", "1a", 0, 0, 0], ["Sc", "2d", "1/3", "2/3", 0.3386], ["P", "1b", 0, 0, 0.5], ["S", "2d", "1/3", "2/3", 0.8355]], "relaxed_in": "r²SCAN", "starting_structure": "a calculated one from the Open Quantum Materials Database"}, "ground_state": {"method": "r²SCAN", "program": "dft", "energy_above_hull_meV_per_atom": 14, "band_gap_eV": 0.0, "magnetic_order": "none"}, "notes_on_the_results": {"notes": ["The remaining notes are on the crystal's structure and ground state.", "The crystal lies 14 meV per atom above another structure of this formula, one from Alexandria in space group Immm."]}, "run_times": {"this_property": ["HSE06 single point with band energies (6 atoms, 144 k-points, bands at 8 k-points): 17 s on 16 vCPUs (AMD EPYC)."]}}